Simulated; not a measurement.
{"formula": "Mg7Si4O14(OH)2", "space_group": "C2", "property": "relaxed structure and ground state", "method": {"name": "r²SCAN+D3", "program": "dft", "in_general": "The crystal is relaxed with density functional theory in a plane-wave PAW code, using r²SCAN+D3, with spin. That is r²SCAN, a meta-GGA functional, with the D3(BJ) correction for dispersion forces. DFT starts from a learned potential's guess (PET-MAD or PET-OMat) where that lies near the starting structure, and from the starting structure too where the guess goes far. A few collinear magnetic orders are tried wherever a moment survives, and the relaxation keeps the starting symmetry unless such an order lowers it. All this is at 0 K, for perfectly ordered crystals, without zero-point energy, spin–orbit coupling or a Hubbard U. D3 adds an attraction between pairs of atoms, whose strength goes by their elements and their numbers of neighbours. It is used with Becke–Johnson damping and without its three-body term. D4 has one, but its pair terms differ too, since they depend on charges and have other fitted numbers. In the binding between layers, chains or molecules, that difference outweighed the triples in about half of 38 crystals that we compared. For some elements the pairs' strength can change abruptly with the number of neighbours, which put steps of up to 75 meV per atom in the energies of their measured crystals as we scaled the cells. Such steps turned up with Cr, Mn, Fe, Co, Ni, Ge, Mo, Tc, Ru, Pd, In, Sn, W, Re, Tl and Pb, though seldom with some of them.", "caveats": ["Real hydrous wadsleyite has its Mg vacancies mostly on one site, at random, with H on the O beside them. This is an ordered model of it."]}, "structure": {"cell": {"a": 10.145, "b": 11.552, "c": 5.648, "beta": 126.41}, "sites": [["Mg", "2a", 0, 0, 0], ["Mg", "2a", 0, 0.268, 0], ["Mg", "2b", 0, -0.0078, 0.5], ["Mg", "4c", 0.2216, 0.6337, 0.9803], ["Mg", "4c", 0.2287, 0.3778, -0.0491], ["H", "4c", 0.0675, 0.1695, 0.4123], ["Si", "4c", 0.1368, 0.5046, 0.3817], ["Si", "4c", 0.1337, 0.7606, 0.3883], ["O", "4c", 0.0104, 0.3991, 0.2518], ["O", "4c", 0.0036, 0.8687, 0.2522], ["O", "4c", 0.0178, 0.1287, 0.7672], ["O", "4c", 0.0337, 0.6322, 0.2861], ["O", "4c", 0.249, 0.5064, 0.2591], ["O", "4c", 0.2512, 0.5086, 0.7437], ["O", "4c", 0.242, 0.7537, 0.2649], ["O", "4c", 0.2473, 0.7592, 0.7493]], "relaxed_in": "r²SCAN+D3", "starting_structure": "a guess, made by putting two H in place of one Mg in eight in wadsleyite from the Crystallography Open Database", "before_relaxation": {"space_group": "C2", "cell": {"a": 10.033, "b": 11.438, "c": 5.7, "beta": 124.62}, "sites": [["Mg", "2a", 0, 0, 0], ["Mg", "2a", 0, 0.245, 0], ["Mg", "2b", 0, 0, 0.5], ["Mg", "4c", 0.2203, 0.6225, 0.9703], ["Mg", "4c", 0.25, 0.3725, 0], ["H", "4c", 0.0591, 0.1629, 0.3849], ["Si", "4c", 0.1331, 0.4923, 0.3831], ["Si", "4c", 0.1331, 0.7527, 0.3831], ["O", "4c", 0.0054, 0.3827, 0.2554], ["O", "4c", 0.0054, 0.8623, 0.2554], ["O", "4c", 0.0331, 0.1225, 0.7831], ["O", "4c", 0.0331, 0.6225, 0.2831], ["O", "4c", 0.2425, 0.4951, 0.2538], ["O", "4c", 0.2425, 0.4951, 0.7312], ["O", "4c", 0.2425, 0.7499, 0.2538], ["O", "4c", 0.2425, 0.7499, 0.7312]]}}, "values": {"volume_Å3_per_atom": 9.19, "density_g_per_cm3": 3.37, "formation_energy_eV_per_atom": -2.889, "band_gap_eV": 5.45, "least_direct_gap_eV": 5.45, "magnetic_order": "none"}, "notes_on_the_results": {"notes": ["Relaxed Mg₇Si₄O₁₄(OH)₂: space group C2, 29 atoms in the primitive cell, 9.19 Å³ per atom, 3.37 g/cm³", "Neighbours: Mg1 and Mg3 have 6 O at 2.01 to 2.12 Å [MgO₆ octahedron, angles 83 to 97°]. Mg2, Mg4 and Mg5 have 6 O at 1.99 to 2.25 Å [MgO₆ octahedron, uneven bonds, angles 80 to 108°]. H has 1 O at 0.98 Å, and faces 1 O at 1.96 Å (O–H···O 169°). Si1 and Si2 have 4 O at 1.60 to 1.70 Å [SiO₄ tetrahedron, angles 103 to 114°]. O1 and O7 have 1 Si at 1.60 to 1.61 Å and 2 Mg at 1.99 to 2.04 Å. O2, O5, O6 and O8 have 1 Si at 1.64 to 1.65 Å and 3 Mg at 2.01 to 2.25 Å. O3 has 1 H at 0.98 Å and 4 Mg at 2.06 to 2.15 Å. O4 has 2 Si at 1.69 and 1.70 Å (121° apart) and 1 Mg at 2.08 Å. The shortest Mg–Mg distance is 2.80 Å, Si–Si 2.96 Å and Mg–Si 3.13 Å.", "DFT ends in this structure both from the starting structure and from a learned potential's guess.", "Formation energy: −2.889 eV per atom, from hcp Mg (space group P6_3/mmc), H₂ molecules, Si (space group Fd-3m) and O₂ molecules.", "Magnetism: no moments survive from a start with parallel spins.", "Band gap (r²SCAN+D3): 5.45 eV, direct, at Γ."]}, "run_times": {"this_calculation": ["The learned potential PET-MAD, first guess at the structure, which DFT may not use (29 atoms): 25 s on 4 vCPUs (AMD EPYC).", "r²SCAN+D3 single point, 3 runs (29 atoms): from 9 s (36 k-points, spin-polarised) to 37 s (168 k-points) on 16 vCPUs, summing to 57 s.", "r²SCAN+D3 relaxation, 2 runs (29 atoms, 6 steps): 9 s (36 k-points) and 10 s (24 k-points) on 16 vCPUs.", "r²SCAN+D3 single point with band energies, 2 runs (29 atoms, 36 k-points): 12 s (bands at 24 k-points) and 25 s (bands at 65 k-points) on 16 vCPUs (Intel Xeon).", "s-dftd3, D3 dispersion energies at several volumes (29 atoms): 1 s on 4 vCPUs (AMD EPYC).", "Together these used 32 vCPU-minutes."]}}